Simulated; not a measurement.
{"formula": "Ag15Nb2V3S20", "space_group": "P-42m", "property": "electric field gradients and quadrupole couplings", "method": {"name": "r²SCAN+rVV10", "program": "dft", "known_error": "In our tests on 74 crystals, 83 quadrupole couplings of various elements lay typically 10% from the measured ones, and within 25% four times in five, though small ones can be far off."}, "notes": ["The gradients are for atoms at rest. Vzz is the tensor's principal value of largest size. A coupling is the size of eQVzz/h, for the isotope's tabulated quadrupole moment Q (Stone, IAEA, INDC(NDS)-0833, 2021). A site's number counts its element's sites in the structure's order.", "The remaining notes are on the crystal's structure and ground state.", "r²SCAN+rVV10 puts Cu's and Ag's filled d levels too high, so such a compound's gap is typically 0.6 to 1.1 eV too narrow, and can close."], "caution": "Some of these results are doubtful; see the notes after them.", "structure": {"cell": {"a": 5.951, "c": 29.722}, "sites": [["Ag", "1a", 0, 0, 0], ["Ag", "2f", 0.5, 0, 0.5], ["Ag", "2g", 0, 0, 0.2016], ["Ag", "2g", 0, 0, 0.4006], ["Ag", "4m", 0, 0.5, 0.1009], ["Ag", "4m", 0, 0.5, 0.3012], ["Nb", "2g", 0, 0, 0.101], ["V", "1c", 0, 0, 0.5], ["V", "2g", 0, 0, 0.3013], ["S", "4n", 0.2173, 0.2173, 0.2579], ["S", "4n", 0.2175, 0.2175, 0.4567], ["S", "4n", 0.2175, 0.2175, 0.6555], ["S", "4n", 0.2269, 0.2269, 0.0552], ["S", "4n", 0.2272, 0.2272, 0.8534]], "relaxed_in": "r²SCAN+rVV10", "starting_structure": "a guess, made by putting other elements into another crystal's structure, and relaxing or resizing it with learned potentials"}, "values": {"sites": {"Ag1": {"Vzz_1e21_V_per_m2": -4.56, "asymmetry": 0.0}, "Ag2": {"Vzz_1e21_V_per_m2": -4.86, "asymmetry": 0.02}, "Ag3": {"Vzz_1e21_V_per_m2": -4.72, "asymmetry": 0.16}, "Ag4": {"Vzz_1e21_V_per_m2": -4.84, "asymmetry": 0.0}, "Ag5": {"Vzz_1e21_V_per_m2": -4.48, "asymmetry": 0.02}, "Ag6": {"Vzz_1e21_V_per_m2": -4.87, "asymmetry": 0.02}, "Nb": {"Vzz_1e21_V_per_m2": 0.155, "asymmetry": 0.88, "Vzz_axis": "along c", "isotope": "93Nb", "quadrupole_coupling_size_MHz": 1.2, "highest_NQR_line_MHz": 0.187}, "V1": {"Vzz_1e21_V_per_m2": -0.051, "asymmetry": 0.0, "isotope": "51V", "quadrupole_coupling_size_MHz": 0.064, "highest_NQR_line_MHz": 0.014}, "V2": {"Vzz_1e21_V_per_m2": -0.056, "asymmetry": 0.97, "isotope": "51V", "quadrupole_coupling_size_MHz": 0.07, "highest_NQR_line_MHz": 0.013}, "S1": {"Vzz_1e21_V_per_m2": -0.57, "asymmetry": 0.01, "isotope": "33S", "quadrupole_coupling_size_MHz": 0.953, "highest_NQR_line_MHz": 0.476}, "S2": {"Vzz_1e21_V_per_m2": -0.59, "asymmetry": 0.16, "isotope": "33S", "quadrupole_coupling_size_MHz": 0.984, "highest_NQR_line_MHz": 0.494}, "S3": {"Vzz_1e21_V_per_m2": -0.59, "asymmetry": 0.13, "isotope": "33S", "quadrupole_coupling_size_MHz": 0.993, "highest_NQR_line_MHz": 0.498}, "S4": {"Vzz_1e21_V_per_m2": -2.64, "asymmetry": 0.03, "isotope": "33S", "quadrupole_coupling_size_MHz": 4.44, "highest_NQR_line_MHz": 2.22}, "S5": {"Vzz_1e21_V_per_m2": -2.66, "asymmetry": 0.02, "isotope": "33S", "quadrupole_coupling_size_MHz": 4.47, "highest_NQR_line_MHz": 2.24}}}, "ground_state": {"method": "r²SCAN+rVV10", "program": "dft", "energy_above_hull_meV_per_atom": 51, "magnetic_order": "none"}, "notes_on_the_results": {"notes": ["By Löwdin's projections, Nb's d orbitals hold 4.08 electrons, and dxy + dx²−y² − (dxz + dyz)/2 − dz² is 0.00, with z along the axis of Vzz. These counts move charge from anions to cations, so they compare only between sites with like neighbours, and to about 0.03 electron. A positive imbalance makes Vzz more positive, but uneven p orbitals, which aren't counted, often outweigh it.", "Where the asymmetry is near 1, Vzz's sign and axis say little."]}, "run_times": {"this_property": ["r²SCAN+rVV10 single point with electric field gradients (40 atoms, 50 k-points): 58 s on 16 vCPUs (AMD EPYC).", "r²SCAN+rVV10 single point (40 atoms, 50 k-points): 2.1 min on 16 vCPUs (Intel Xeon).", "Together these used 50 vCPU-minutes."]}}